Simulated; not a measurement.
{"formula": "Ag8Se", "space_group": "I4/mmm", "property": "plasma frequency and Fermi velocity", "method": {"name": "r²SCAN", "program": "The DFT code and BoltzTraP2 26.3.1", "known_error": "In our tests on 28 metals, its plasma frequencies missed the measured ones by 13% in the median and were mostly too high, most of all in the magnets Fe and FeSn, at 1.7 and 2.6 times the measured."}, "notes": ["BoltzTraP2 interpolated the bands from 357 irreducible k-points. The sums over the Fermi surface are at 300 K, without spin–orbit coupling. The plasma frequency is Drude's, unscreened. All electrons are taken to have one mean free path λ, which isn't calculated. Correlations that make electrons heavier are left out."], "structure": {"cell": {"a": 8.942, "c": 4.008}, "sites": [["Ag", "8h", 0.3298, 0.3298, 0], ["Ag", "8i", 0.3368, 0, 0], ["Se", "2a", 0, 0, 0]], "relaxed_in": "r²SCAN", "starting_structure": "a calculated one from the Alexandria database"}, "values": {"plasma_frequency_eV": 3.93, "rms_fermi_velocity_1e5_m_per_s": 6.74, "resistivity_times_mean_free_path_1e-16_ohm_m2": 23.0, "lowest_plasma_frequency_eV": 3.8, "highest_plasma_frequency_eV": 3.99, "resistivity_times_mean_free_path_along_best_axis_1e-16_ohm_m2": 21.9, "resistivity_times_mean_free_path_along_worst_axis_1e-16_ohm_m2": 23.7}, "ground_state": {"method": "r²SCAN", "program": "dft", "energy_above_hull_meV_per_atom": 40, "magnetic_order": "none"}, "notes_on_the_results": {"notes": ["The plasma frequency is 3.99 eV in the ab plane and 3.80 along c, with a root mean square of 3.93. On their own k-mesh, these sums have 0.23 states per eV and atom at the Fermi level.", "The resistivity times λ is 23.7 × 10⁻¹⁶ Ω m² in the ab plane and 21.9 along c, with a harmonic mean of 23.0."]}, "run_times": {"this_property": ["r²SCAN single point with band energies (9 atoms, 320 k-points, bands at 78 k-points): 18 s on 4 vCPUs (AMD EPYC).", "r²SCAN single point with band energies, 4 runs (9 atoms, 320 k-points): from 9 s (bands at 134 k-points) to 17 s (bands at 320 k-points) on 16 vCPUs (AMD EPYC), summing to 51 s.", "BoltzTraP2, band interpolation and Boltzmann transport, 3 runs (9 atoms, 4 bands): from 8 s (357 irreducible k-points) to 11 s (134 irreducible k-points) on 4 vCPUs (AMD EPYC), summing to 30 s.", "Together these used 17 vCPU-minutes."]}}